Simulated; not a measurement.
{"formula": "Y5Si2Se2", "space_group": "Cmce", "property": "Bader charges", "method": {"name": "r²SCAN, with Bader's analysis of the density", "program": "our DFT code", "known_error": "In our tests on over 100 crystals, our DFT code's and VASP's mean charges of an element differed by 0.01 e in the median, and by about 0.3 e at most, in perchlorates, where our DFT code's match a calculation with all the electrons."}, "notes": ["Sites are numbered by element in the order of the structure's list, and are given only where an element's atoms differ by 0.05 e or more.", "A Bader charge is not an oxidation state: in a salt it's usually smaller, and in an alloy it also counts how the atoms share the space.", "Our own script averages the atoms' charges, and gives any maximum of the density on a bond between two like atoms of a non-metal or metalloid to those atoms.", "Electrons between the atoms, as in an electride, count as an atom's unless the density has a maximum there."], "caution": "The crystal's structure or ground state is in some doubt; see the notes after the results.", "structure": {"cell": {"a": 14.573, "b": 7.613, "c": 7.619}, "sites": [["Y", "4a", 0, 0, 0], ["Y", "16g", 0.1321, 0.1678, 0.3338], ["Si", "8f", 0, 0.127, 0.6265], ["Se", "8d", 0.2023, 0, 0]], "relaxed_in": "r²SCAN", "starting_structure": "a calculated one from the Alexandria database"}, "values": {"mean_charges_e": {"Y": 1.48, "Si": -2.09, "Se": -1.62}, "charges_of_unlike_sites_e": {"Y1": 1.35, "Y2": 1.52}, "mean_basin_volumes_Å3": {"Y": 17.2, "Si": 30.0, "Se": 32.5}}, "ground_state": {"method": "r²SCAN", "program": "our DFT code", "energy_above_hull_meV_per_atom": 102, "magnetic_order": "ferromagnetic", "kind_of_order_is_decided_in_this_method": false}, "notes_on_the_results": {"notes": ["The remaining notes are on the crystal's structure and ground state.", "The magnetic order is undecided, since the lowest states are too close to rank with confidence. DFT often gives a metal weak moments that the real one lacks, so this one's may not be real."]}, "run_times": {"this_property": ["Our DFT code, r²SCAN single point with Bader charges (18 atoms, 288 k-points, spin-polarised): 2.4 min on 16 vCPUs (Intel Xeon)."]}}